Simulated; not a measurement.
{"formula": "Sc6Zr2Ag", "space_group": "P-62m", "property": "magnetic ground state among collinear orders", "method": {"name": "r²SCAN", "program": "dft", "known_error": "On metals with no moment on V to Ni or in an f shell in our tests, it told rightly whether a magnet has a net moment or is an antiferromagnet in 4 of 7, gave moments to 7 of 18 that have no magnetic order, and made weak magnets' moments several times too large. Its competing phases and elements may have used any of our builds. Put on one zero, their energies agreed within 0.13 meV per atom in nine of ten, but about one magnetic run in fifty ended in another state."}, "notes": ["The moments are spins alone, and a site's is that within a sphere whose radius is about 0.4 of its atom's shortest bond.", "A label such as Sc2 counts that element's sites, in the structure's order.", "The polarisation is averaged over about 0.1 eV."], "caution": "Some of these results are doubtful; see the notes after them.", "structure": {"cell": {"a": 8.54, "c": 3.316}, "sites": [["Sc", "3f", 0.2758, 0, 0], ["Sc", "3g", 0.6174, 0, 0.5], ["Zr", "2c", "1/3", "2/3", 0], ["Ag", "1b", 0, 0, 0.5]], "relaxed_in": "r²SCAN", "starting_structure": "a calculated one from the Alexandria database"}, "values": {"magnetic_order": "ferromagnetic", "kind_of_order_is_decided_in_this_method": true, "net_moment_μB_per_formula_unit": 1.38, "magnetisation_T": 0.077, "site_moments_μB": {"Sc2": 0.1, "Zr": 0.27}, "spin_polarisation_at_fermi_level_percent": 12, "list_of_orders": [{"order": "parallel spins", "energy_meV_per_magnetic_atom": 0}, {"order": "spins opposed in none of the Zr–Zr pairs at 3.32 Å and 1/3 at 4.93 Å", "energy_meV_per_magnetic_atom": 6.4}, {"order": "spins opposed in half of the Zr–Zr pairs at 3.32 Å and none at 4.93 Å", "energy_meV_per_magnetic_atom": 7.0}, {"order": "no moments", "energy_meV_per_magnetic_atom": 11.4}]}, "ground_state": {"method": "r²SCAN", "program": "dft", "energy_above_hull_meV_per_atom": 26}, "notes_on_the_results": {"notes": ["By their coarse meshes of k-points, the list's energies can be several meV off.", "DFT often gives a metal weak moments that the real one lacks, so this one's may not be real.", "This is the lowest state found from 11 collinear starts. The list's distances and energies, per Zr, are from rougher runs with fewer k-points, on the structure relaxed from parallel spins. With the two compared states relaxed and with the full k-points, the best other state lies 9.5 meV per Zr higher."]}}